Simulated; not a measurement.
{"formula": "Ca3Al2Sn4", "space_group": "C2/m", "property": "orbital make-up of the electronic states", "method": {"name": "r²SCAN, with Löwdin's projections of the states", "program": "our DFT code", "known_error": "In our tests on 61 crystals, our DFT code and VASP agreed within 0.05 eV on a centre and 1 point on a share nine times in ten, but another choice of orbitals often changes a share by 10 to 60% of itself, and typically moves a centre by 0.1 eV, or by 0.3 for an early metal's d and 0.7 for a metal's p."}, "notes": ["Our DFT code projects the states on free atoms' orbitals, made orthogonal by Löwdin's method, and our own script averages over energy, so counts and shares are approximate.", "A shell's centre is the mean energy of the middle 80% of its filled states, over all its element's atoms, and its marks are the means around their 10% and 90% points. Its count includes its share of the bonds, so a formally empty shell has one too.", "Energies are from the Fermi level, and states are counted down to −17 eV. A shell may have gaps between its marks, so its centre is a mean and needn't be a level. Weight in a distant band can pull a mark far out, and the centre too.", "Densities of states are of both spins, and are converged to about 5%, except beside narrow peaks and in dips. Those at the Fermi level are averaged over about 0.1 eV, so beside a steep edge they take in its tail.", "The rest of the states lies in shells that aren't named, such as most elements' outer s, or in no orbital, as between the atoms. Most metals' empty p shells aren't projected on, so their neighbours' counts and shares take in part of that weight.", "The empty d shell of Ca is projected on for the shares, and not for the counts.", "The d shell of Ca is wide enough to take in part of the neighbours' states, so its weight at the Fermi level can be too high.", "These states are calculated without spin–orbit coupling, which would split Sn 5p."], "structure": {"cell": {"a": 12.812, "b": 4.399, "c": 9.243, "beta": 110.82}, "sites": [["Ca", "2a", 0, 0, 0], ["Ca", "4i", 0.3833, 0, 0.3115], ["Al", "4i", 0.2917, 0, 0.639], ["Sn", "4i", 0.0895, 0, 0.3838], ["Sn", "4i", 0.2985, 0, 0.9422]], "relaxed_in": "r²SCAN", "starting_structure": "a calculated one from the Alexandria database"}, "values": {"filled_shells": {"Al 3p": {"electrons_per_atom": 2.2, "centre_eV": -4.14, "lower_mark_eV": -8.6, "upper_mark_eV": -1.3}, "Sn 5s": {"electrons_per_atom": 1.5, "centre_eV": -7.59, "lower_mark_eV": -9.7, "upper_mark_eV": -3.2}, "Sn 5p": {"electrons_per_atom": 3.4, "centre_eV": -2.64, "lower_mark_eV": -5.8, "upper_mark_eV": -0.8}}, "states_at_the_fermi_level_per_eV_per_atom": 0.13, "mean_states_per_eV_per_atom_in_ranges_from_the_fermi_level": {"−1.5 to 0 eV": 0.37, "−0.3 to 0 eV": 0.13, "0 to 0.3 eV": 0.14, "0 to 1.5 eV": 0.49}, "shares_at_the_fermi_level_percent": {"Sn 5p": 36, "Ca 3d": 26, "Al 3p": 10, "Sn 5s": 7, "the rest": 22}, "states_at_the_fermi_level_per_eV_per_atom_of_its_element": {"Ca 3d": 0.1, "Al 3p": 0.06, "Sn 5s": 0.02, "Sn 5p": 0.11}}, "ground_state": {"method": "r²SCAN", "program": "our DFT code", "energy_above_hull_meV_per_atom": 40, "magnetic_order": "none"}, "notes_on_the_results": {"notes": ["Within 1.5 eV of the Fermi level the density of states, per eV and atom and averaged over about 0.1 eV, is highest (0.73) at +1.05 eV. Within 1.5 eV of the Fermi level it is lowest (0.12) at +0.05 eV."]}, "run_times": {"this_property": ["Our DFT code, r²SCAN single point with density of states, 2 runs (9 atoms, 324 k-points, 2,048-point k-mesh for the density of states): 34 to 41 s each on 16 vCPUs (AMD EPYC).", "Of these, the runs added for the analysis of the shells (methods run: r²SCAN) used 11 vCPU-minutes.", "Of these, the runs added for the analysis of the Fermi level (methods run: r²SCAN) used 9.1 vCPU-minutes.", "A calculation may also rest on runs that weren't added for it."]}}